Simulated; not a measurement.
{"formula": "Sc6PuO12", "space_group": "R-3", "property": "relaxed structure and formation energy", "method": {"name": "r²SCAN+U (U = 1 eV on Pu)", "program": "dft", "known_error": "On 18 oxides and halides of Np and Pu in our tests, each left out of the fit of its elements' energies, it missed measured formation enthalpies by 0.04 eV per atom on average, but, partly against estimated enthalpies, it put some halides 0.05 to 0.27 too low."}, "notes": ["A learned potential took the relaxation's first steps, and DFT finished it. No distortion of lower symmetry was looked for, except any that an order of spins or orbitals brings, so the crystal may be unstable against one.", "The values with spin–orbit coupling rest on a further run, with no atom moved and the spins started along c. All the others leave it out.", "The hull is built from a list of measured and predicted phases of these elements, in the same method. Most of those were relaxed by a learned potential and then loosely by DFT, which in a few left the potential's cell as it was.", "The energies of the metals with a U, and of O₂, F₂ and Cl₂, each have a shift that is fitted to measured formation enthalpies.", "The density takes Pu's mass number as 244.", "A label such as O1 counts that element's sites, in the structure's order.", "The formation energy is relative to hcp Sc (ferromagnetic in r²SCAN, unlike the real metal; the moments lower that metal by about 40 meV per Sc atom), Pu's fitted energy and O₂'s fitted energy.", "Our list of phases has no other structure of this formula, so none was compared.", "The moments on plutonium are the spins alone, without the orbital moment, which opposes the spin and is usually as large or larger. The real moments on plutonium, and their order, may be quite different, or they may vanish.", "Plutonium has no stable isotope, so this crystal is radioactive.", "The formation energy isn't corrected for spin–orbit coupling.", "In our tests on NpO₂ and PuO₂, the gap in r²SCAN+U was 0.9 to 1.4 eV too narrow (against the measured gaps in McCleskey et al., J. Appl. Phys. 113, 013515, 2013).", "r²SCAN+U can choose the wrong magnetic order, or give one to a crystal that really has none."], "caution": "Some of these results are doubtful; see the notes after them.", "structure": {"cell": {"a": 9.396, "c": 8.796}, "sites": [["Sc", "18f", 0.0295, 0.2459, 0.6368], ["Pu", "3a", 0, 0, 0], ["O", "18f", 0.0232, 0.197, 0.8788], ["O", "18f", 0.0234, 0.2143, 0.3929]], "relaxed_in": "r²SCAN+U (U = 1 eV on Pu)", "before_relaxation": {"source": "a calculated one from the Alexandria database", "space_group": "R-3", "cell": {"a": 9.468, "c": 8.876}, "sites": [["Sc", "18f", 0.0288, 0.2456, 0.6362], ["Pu", "3a", 0, 0, 0], ["O", "18f", 0.021, 0.1951, 0.8779], ["O", "18f", 0.0229, 0.214, 0.3929]]}}, "values": {"formation_energy_eV_per_atom": -3.648, "energy_above_hull_meV_per_atom": 38, "band_gap_eV": 1.44, "gap_is_direct": true, "least_direct_gap_eV": 1.44, "density_g_per_cm3": 5.23, "volume_Å3_per_atom": 11.8, "magnetic_order": "ferromagnetic", "kind_of_order_is_decided_in_this_method": false, "net_moment_μB_per_formula_unit": 2.0, "band_gap_with_spin_orbit_eV": 1.43, "dimensions_of_bonding": 3, "is_polar": false, "nearest_neighbours_Å": {"Pu–O": 2.05, "Sc–O": 2.06}, "neighbours": {"Sc": "7 O (6 at 2.06 to 2.17 and 1 at 2.76 Å)", "Pu": "6 O at 2.05 Å [PuO₆ octahedron, angles 85 to 95°]", "O1": "1 Pu at 2.05 Å and 3 Sc (2 at 2.17 and 1 at 2.76 Å)", "O2": "4 Sc at 2.06 to 2.16 Å"}, "shortest_distances_of_other_pairs_Å": {"Sc–Sc": 3.25, "Sc–Pu": 3.54}, "lowest_mixture_of_other_formulas": [{"formula": "Sc2O3", "space_group": "Ia-3", "share_of_atoms": 0.789, "formation_energy_eV_per_atom": -3.946, "structure_is_from": "the Materials Project"}, {"formula": "PuO2", "space_group": "Fm-3m", "share_of_atoms": 0.158, "formation_energy_eV_per_atom": -3.613, "structure_is_from": "the Materials Project"}, {"formula": "O2", "share_of_atoms": 0.053}], "energy_above_that_mixture_meV_per_atom": 38}, "notes_on_the_results": {"notes": ["The lowest orders that were compared lie within 1 meV per magnetic atom of each other, so in this method the crystal would order only below about 10 K, if at all, unless other pairs of spins couple more strongly.", "Through its 7 O, Sc shares edges with 8 Sc and 1 Pu, and corners with 2 Sc and 1 Pu. Through its 6 O, Pu shares edges with 6 Sc, and corners with 6 Sc.", "The magnetic order is undecided, since the lowest states are too close to rank with confidence.", "The gap depends on the order: in r²SCAN+U and on the same k-points, another state, with opposed spins and no net moment, has a gap that is 0.05 eV wider.", "An order of the f orbitals strains the crystal by up to 1.0% and shifts atoms by up to 0.04 Å, which is averaged out in the structure that is given. Before that averaging, Pu has 6 O (2 at 2.02, 2 at 2.03 and 2 at 2.10 Å).", "Occupations of the f shells' natural orbitals, out of 1 for each spin, with U = 1 eV on Pu: Pu, majority 0.99 × 2, 0.50, 0.46, 0.33, 0.21, 0.16 and minority 0.29, 0.28, 0.25, 0.15, 0.12, 0.08, 0.00. These 5f orbitals are found without spin–orbit coupling, which would mix them, so the real states are combinations of them.", "The electrons with a U may settle in several states, and this is the lowest that a search found in this cell. The orbitals with a U have less symmetry than the starting structure, and the atoms were free to follow.", "The band gap is direct, at the zone-boundary point k = (0, 1, 0.5). Both edges of the gap belong to the majority spin. Here k is in the reciprocal axes of the conventional cell."]}, "run_times": {"relaxation_and_ground_state": ["The learned potential PET-OMat, first guess at the structure, which DFT may not use (19 atoms): 10 s on 4 vCPUs (AMD EPYC).", "r²SCAN+U single point, 7 runs (19 atoms): from 13 s (36 k-points, light settings) to 3.1 min (54 k-points, spin-polarised) on 4 vCPUs (Intel Xeon), summing to 9.4 min.", "r²SCAN+U single point, 19 runs (spin-polarised): from 17 s (19 atoms, 36 k-points, light settings) to 4.2 min (38 atoms, 108 k-points) on 16 vCPUs (Intel Xeon), summing to 18 min.", "r²SCAN+U search for the lowest filling of the orbitals, 3 runs (19 atoms, spin-polarised, light settings): from 52 s (18 k-points) to 8.9 min (3×3×3 k-mesh) on 4 vCPUs (Intel Xeon), summing to 11 min.", "r²SCAN+U relaxation, 5 runs (19 atoms, spin-polarised): from 95 s (48 k-points, 3 steps) to 16 min (48 k-points, 27 steps) on 16 vCPUs (Intel Xeon), summing to 33 min.", "r²SCAN+U relaxation, unconverged (19 atoms, 48 k-points, spin-polarised, 30 steps): 21 min on 16 vCPUs (Intel Xeon).", "r²SCAN+U single point with band energies, 4 runs (19 atoms, spin-polarised): from 34 s (36 k-points, bands at 18 k-points) to 2.2 min (216 k-points, bands at 192 k-points) on 16 vCPUs (Intel Xeon), summing to 5.5 min.", "r²SCAN+U+SOC single point with band energies (19 atoms, 36 k-points, bands at 18 k-points): 5.2 min on 16 vCPUs (Intel Xeon).", "Together these used 23 vCPU-hours."]}}